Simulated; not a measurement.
{"formula": "Rb3CaPb2Br9", "space_group": "P-3m1", "property": "effective masses", "method": {"name": "r²SCAN+rVV10 without spin–orbit coupling or phonons, as the bare bands' conductivity masses, averaged over each edge's carriers at 300 K", "program": "The DFT code and BoltzTraP2 26.3.1", "known_error": "Without spin–orbit coupling, masses in compounds of Tl, Pb, Bi, Po or At can be far off, and in our tests on two lead chalcogenides were about four times the measured ones or more."}, "notes": ["A carrier's mass is the harmonic mean over directions.", "The distance to the next band is the least at one k-point, among the states within 0.1 eV of the edge.", "Spin–orbit coupling on its heavy atoms can change the masses markedly.", "The remaining notes are on the crystal's structure and ground state.", "Without spin–orbit coupling, the gap in r²SCAN+rVV10 of a halide of Tl or Pb is typically about 10% too narrow.", "With spin–orbit coupling a gap in r²SCAN+rVV10 is usually too narrow, so it needn't be nearer the real one than the gap without."], "values": {"electron_mass_mₑ": 0.54, "electron_masses_by_direction_mₑ": {"in the ab plane": 0.46, "along c": 0.83}, "electron_density_of_states_mass_mₑ": 0.51, "effective_density_of_conduction_states_at_300_K_per_cm3": 9.2e+18, "conduction_bottom_at": "Γ", "distance_to_the_next_conduction_band_eV": 0.12, "hole_mass_mₑ": 0.67, "hole_masses_by_direction_mₑ": {"in the ab plane": 0.81, "along c": 0.5}, "hole_density_of_states_mass_mₑ": 0.63, "effective_density_of_valence_states_at_300_K_per_cm3": 1.3e+19, "valence_top_at": "Γ", "distance_to_the_next_valence_band_eV": 0.93}, "structure": {"cell": {"a": 8.169, "c": 10.132}, "sites": [["Rb", "1a", 0, 0, 0], ["Rb", "2d", "1/3", "2/3", 0.3592], ["Ca", "1b", 0, 0, 0.5], ["Pb", "2d", "1/3", "2/3", 0.8305], ["Br", "3e", 0.5, 0, 0], ["Br", "6i", 0.164, 0.836, 0.6587]], "relaxed_in": "r²SCAN+rVV10", "starting_structure": "a calculated one from the Alexandria database"}, "ground_state": {"method": "r²SCAN+rVV10", "program": "dft", "energy_above_hull_meV_per_atom": 78, "magnetic_order": "none"}, "run_times": {"this_property": ["r²SCAN+rVV10 single point with band energies, 5 runs (15 atoms, 18 k-points): from 8 s (bands at 17 k-points) to 40 s (bands at 320 k-points) on 16 vCPUs (Intel Xeon), summing to 2.1 min.", "r²SCAN+rVV10 single point with band energies (15 atoms, 18 k-points, bands at 4 k-points): 12 s on 4 vCPUs (Intel Xeon).", "BoltzTraP2, band interpolation and Boltzmann transport (15 atoms, 4 bands, 256 irreducible k-points): 6 s on 4 vCPUs (AMD EPYC).", "Together these used 36 vCPU-minutes."]}}